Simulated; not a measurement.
{"guest": "Sb", "face": "Ir(111)", "about": "Sb in place of Ir, from the face inwards. That bears on whether it gathers at the face of a growing film of Ir, or is buried in it. The face was cut from the crystal with a = 3.86 Å.", "method": "Plane-wave PAW DFT in VASP 6.6.1, with its usual datasets at 450 eV. rev-vdW-DF2 made the structures, from the proposals of the learned potential PET-MAD. RPBE, BEEF-vdW and r²SCAN+rVV10 are single points on those, with all lengths scaled to each one's own lattice. The face is an ideal one, in a small cell with no other defect, and energies are electronic unless they say otherwise. The slab is Ir54, 11.1 Å thick with its lowest 18 atoms held, in a cell of 0.58 nm² by 24.6 Å. Its k-mesh is 3×3 for structures and 4×4 shifted for energies, which are extrapolated from a Gaussian smearing of 0.2 eV, and have a dipole correction. The slab's runs have no spin, and each state was tested for a magnet from one start in rev-vdW-DF2. Against rev-vdW-DF2's, lengths are +0.7% in RPBE, +0.6% in BEEF-vdW, -0.4% in r²SCAN+rVV10. The guest is counted from SbH3 less 3/2 H2, in the gas, and the atom that it replaces from solid Ir.", "search": "One Ir atom was replaced in each of 3 of its planes. At each site, PET-MAD relaxed 32 starts up to 1.5 Å off the site, and DFT the lowest one or two that stayed within 2.4 Å of it and left the other atoms on theirs. Any structure in which whole planes of the film had slid was set aside, even if lower, since these values are for the unfaulted film. The guest may be lower between the atoms, on top of the face, or where a neighbour has filled the site, none of which is sought here, and nor is any barrier.", "known_errors": ["Our check against measurements, mostly quoted ones, had only lone atoms in pure metals, with no halogen and only two on a lattice site. It added the interstitials' zero-point energies. For the deepest H's energy against the enthalpy of solution in the bulk, in 14 cases (H), rev-vdW-DF2 was off by a mean 0.11 eV (24% of their mean size), and by 21% in the changes between them, which met our mark. The first figure is 42% in RPBE, 52% in BEEF-vdW and 23% in r²SCAN+rVV10. For the face's state against the deepest, beside the enthalpy of segregation, in 15 cases (C, S, Si and H), rev-vdW-DF2 was off by a mean 0.29 eV (23% of their mean size), and by 56% in the changes between them, which missed our mark. The first figure is 25% in RPBE, 25% in BEEF-vdW and 30% in r²SCAN+rVV10. Those on a lattice site were off by 0.70 eV (50%) and 0.75 eV (79%), against measurements that we had marked beforehand as weak.", "In random samples, the differences between a case's states and tops moved by a mean 0.01 eV (1% of their mean size) and at most 0.10 eV, in 174 cases, with two more k-points each way in rev-vdW-DF2. Lone atoms' formation energies then moved by a mean 0.01 eV (1% of their mean size) and at most 0.14 eV, in 171 cases. The Bader charges' grid wasn't tested.", "Our DFT code, a second code with its own datasets, differed on the energies between states and tops by a mean 0.02 eV (1% of their mean size) and at most 0.14 eV, in 122 cases, and in r²SCAN+rVV10 by a mean 0.02 eV (1% of their mean size) and at most 0.15 eV, in 122 cases. It didn't repeat the formation energies.", "On lattice sites, a larger slab moved those differences in rev-vdW-DF2 by a mean 0.11 eV (13% of their mean size) and at most 0.53 eV, in 18 cases, and the formation energies by a mean 0.09 eV (5% of their mean size) and at most 0.59 eV, in 20 cases.", "Between the atoms, a larger slab moved those differences in rev-vdW-DF2 by a mean 0.08 eV (4% of their mean size) and at most 0.37 eV, in 9 cases, and the formation energies by a mean 0.05 eV (4% of their mean size) and at most 0.20 eV, in 9 cases.", "With three times the starts, on the same potential, 1 of 119 states and 1 of 15 tops were new or over 0.05 eV lower."], "sites": [{"site_under_the_outermost_atoms_Å": 0.0, "the_guest_lies": "beside or over the vacancy, rather than in it", "formation_energy_eV": {"rev-vdW-DF2": -2.57, "RPBE": -1.96, "BEEF-vdW": -2.38, "r²SCAN+rVV10": -2.56, "range": "0.61 eV, 26% of their mean size", "signs": "agree"}, "energy_over_that_at_4.4_Å_eV": {"rev-vdW-DF2": -2.46, "RPBE": -2.28, "BEEF-vdW": -2.22, "r²SCAN+rVV10": -2.4, "range": "0.24 eV, 10% of their mean size", "signs": "agree"}, "in_rev-vdW-DF2": {"move_off_the_site_Å": 0.88, "height_over_the_clean_face's_outermost_atoms_Å": 0.88, "nearest_neighbours_Å": {"Ir": [2.9, 2.9, 2.9, 2.9, 2.9, 2.9, 3.43, 3.43, 3.43]}, "bader_charge_e": 0.56, "largest_move_of_a_film_atom_Å": 0.04, "it_and_its_neighbours_Å": "Sb 0.00 0.00 0.88; Ir -2.76 -0.01 -0.01; Ir 1.37 2.40 -0.01; Ir -1.37 2.40 -0.01; Ir 2.76 -0.01 -0.01; Ir -1.39 -2.39 -0.01; Ir 1.39 -2.39 -0.01; Ir 1.34 0.77 -2.18; Ir -1.34 0.78 -2.18; Ir 0.00 -1.55 -2.18"}}, {"site_under_the_outermost_atoms_Å": 2.2, "the_guest_lies": "in the site", "formation_energy_eV": {"rev-vdW-DF2": -0.34, "RPBE": 0.07, "BEEF-vdW": -0.39, "r²SCAN+rVV10": -0.42, "range": "0.49 eV, 161% of their mean size", "signs": "differ"}, "energy_over_that_at_4.4_Å_eV": {"rev-vdW-DF2": -0.23, "RPBE": -0.25, "BEEF-vdW": -0.24, "r²SCAN+rVV10": -0.26, "range": "0.03 eV, 12% of their mean size", "signs": "agree"}, "in_rev-vdW-DF2": {"move_off_the_site_Å": 0.1, "height_over_the_clean_face's_outermost_atoms_Å": -2.08, "nearest_neighbours_Å": {"Ir": [2.73, 2.73, 2.73, 2.75, 2.75, 2.75, 2.75, 2.75, 2.75, 2.84, 2.84, 2.84]}, "bader_charge_e": 1.05, "largest_move_of_a_film_atom_Å": 0.12, "it_and_its_neighbours_Å": "Sb 0.00 0.00 -2.08; Ir 0.00 1.65 0.10; Ir -1.43 -0.82 0.10; Ir 1.43 -0.82 0.10; Ir -1.37 -2.38 -2.17; Ir -1.37 2.38 -2.17; Ir -2.75 0.00 -2.17; Ir 2.75 0.00 -2.17; Ir 1.37 -2.38 -2.17; Ir 1.38 2.38 -2.17; Ir -1.38 0.80 -4.43; Ir 0.00 -1.60 -4.43; Ir 1.38 0.80 -4.42"}}, {"site_under_the_outermost_atoms_Å": 4.4, "the_guest_lies": "in the site", "formation_energy_eV": {"rev-vdW-DF2": -0.12, "RPBE": 0.32, "BEEF-vdW": -0.16, "r²SCAN+rVV10": -0.16, "range": "0.48 eV, 253% of their mean size", "signs": "differ"}, "in_rev-vdW-DF2": {"move_off_the_site_Å": 0.02, "height_over_the_clean_face's_outermost_atoms_Å": -4.38, "nearest_neighbours_Å": {"Ir": [2.76, 2.76, 2.76, 2.76, 2.76, 2.76, 2.79, 2.79, 2.79, 2.79, 2.79, 2.79]}, "bader_charge_e": 0.95, "largest_move_of_a_film_atom_Å": 0.1, "it_and_its_neighbours_Å": "Sb 0.00 0.00 -4.38; Ir 2.76 0.00 -4.37; Ir 1.38 2.39 -4.37; Ir -1.38 -2.39 -4.37; Ir 1.38 -2.39 -4.37; Ir -2.76 0.00 -4.37; Ir -1.38 2.39 -4.37; Ir 1.39 0.80 -6.66; Ir -1.39 0.80 -6.66; Ir 0.00 -1.60 -6.66; Ir 0.00 1.59 -2.08; Ir -1.38 -0.80 -2.08; Ir 1.38 -0.80 -2.08"}}], "run_times": ["a search with the learned potential PET-MAD, 4 runs (54 atoms): 46 to 59 s each on 16 vCPUs (AMD EPYC, Intel Xeon).", "rev-vdW-DF2 single point on a slab in our DFT code, 4 runs (54 atoms): 62 to 170 s each on 16 vCPUs (AMD EPYC, Intel Xeon).", "r²SCAN+rVV10 single point on a slab in our DFT code, 4 runs (54 atoms): 179 to 435 s each on 16 vCPUs (AMD EPYC, Intel Xeon)."]}